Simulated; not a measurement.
{"fragment": "SiH3N(CH3)2", "formula": "SiC2H9N", "covered_by": "O*, 15 in the cell, or 12.1 a nm²", "face": "tetragonal MoSi₂(112)", "about": "Part of a network of reactions for the thermal atomic layer deposition of MoSi2 on itself. The slab was cut from the crystal at rev-vdW-DF2's lattice (a = 3.215, c = 7.867 Å), and is 8.3 Å thick, with its lowest 57% of atoms held and Si outermost. In rev-vdW-DF2 it had the lowest surface energy of 19 endings of 9 low-index faces that aren't polar, each in its smallest cell, at chemical potentials midway between those of the film's equilibria with its two neighbouring solids. In rev-vdW-DF2's tests of this slab with Cl, CO and an adatom, a finer k-mesh than the energies' moved an energy of adsorption by up to 0.02 eV (1.8%), a wider cell (where the site was the same) by 0.03 eV (2.3%), and more held layers by 0.09 eV (7.4%), where the percentages are of those energies' mean size. Its outer atoms shift off their symmetric places, in patterns that lie within 0.02 eV a cell of one another. The film is taken to be this form of the crystal, though it may grow in another, or be amorphous.", "method": "Plane-wave PAW DFT in our DFT code. rev-vdW-DF2 made the structures and vibrations, from starts that learned potentials proposed, and r²SCAN+rVV10, optB88-vdW and RPBE are single points on those structures. optB88-vdW is close kin to rev-vdW-DF2, so their agreement shows little. RPBE has no dispersion, so it binds large fragments too weakly, to the slab and to each other. A star marks what is adsorbed. Energies are electronic, with no zero-point energy unless they say so. PET-MAD ran with D3 dispersion. The slab is Mo24Si60, with its lowest 48 atoms held, in a cell of 1.24 nm² by 27.5 Å, with a dipole correction. Its k-mesh is 2×2 shifted for structures and 3×3 for energies, which are extrapolated from a Gaussian smearing of 0.2 eV. Each energy had a search for lower electronic states. rev-vdW-DF2's also tested for a magnet, and the other methods have spin only where it found one. In a bond or a structure the slab's atoms are marked (s) and the layer's (l), and z is from the slab's highest atom under the layer alone. Atoms count as bonded within 1.22 times the sum of their covalent radii plus 0.1 Å, and hollows of different stacking aren't told apart. Wavenumbers are with the slab held still, so by the reduced mass the stretch of a bond to one of its atoms is too low, by up to about half where that atom is much the lighter. The layer is held still too, so the stretch of a heavy atom's bond to one of its light atoms can be several times too low. The layer's copies are spectators, and whatever the equation names is added to them. Every structure has that same count, which stay whole on the slab but are arranged anew, and its energy is taken against the layer alone, as its own search arranged it, which needn't be the lowest way. What is added can squeeze the spectators into the rest of a small cell, which can cost more than on a wide face at this coverage. Only a metal atom that is added, bare or in a complex, may bond to spectators, and not if one of its ligands is their like. Any other bond to one counts as another species, and so as another step. Whether such a layer would form, or last at a process's temperature, isn't tested here.", "the_layer_alone_in_rev-vdW-DF2": {"copies_by_their_bonds": {"O to 2 Si": 9, "O to 1 Mo and 2 Si": 6}, "it_rebuilds_the_face": "It moves atoms of the slab by up to about 1.5 Å."}, "known_errors": ["Against 9 binding energies of H, O and small molecules on Ru, Rh and Ir, derived from measurements, the mean absolute error was 0.33 eV (29% of the mean size) in rev-vdW-DF2, 0.49 (43%) in r²SCAN+rVV10, 0.33 (29%) in optB88-vdW and 0.29 (25%) in RPBE. In rev-vdW-DF2, all of them were too strong. RPBE's error is mostly that of NH₃ and two alkanes, which it binds too weakly or not at all. In rev-vdW-DF2, 7 differences between them of over 0.2 eV (0.61 on average) were 25% off, and 100% had the right sign. So rev-vdW-DF2 missed our pass mark (0.2 eV and 25%, with differences under 50% off and 85% right in sign). Trends between faces are barely tested. No measured case had a halogen, a precursor or a large ligand, or was on Mo or a compound.", "That check is of clean faces. Among spectators only two values were checked, water's binding among O on Ru and CO's barrier to burning among O on Rh (with 0.44 of a layer, against the measured 0.5), and the mean absolute error was 0.18 eV (20% of the mean size) in rev-vdW-DF2, 0.33 (37%) in r²SCAN+rVV10, 0.18 (21%) in optB88-vdW and 0.27 (30%) in RPBE. These are too few for a pass.", "A lower arrangement may exist. A fragment that is no step's reactant has seldom had such a start.", "Of 161 random states and tops on covered faces, a search twice as long from another seed found one lower by over 0.1 eV for 29 (18%), by 1.12 eV at most, and only a higher one for 25. It found one for 1 of the 2 that had none.", "In 14 random cases with no spin in the narrower cells, VASP's r²SCAN+rVV10 gave the saddles' heights over their two ends within 0.008 eV of this program's on average (1.0% of their mean size), and 0.04 eV at worst."], "search": "The learned potential PET-MAD relaxed 56 starts, and then 32 changes to the lowest. The starts brought the free molecule down onto the layer or into a hole in it, or took its poses from the clean face, so a lower form may lie behind a barrier. Some were set aside, as one of the slab's atoms left its site (3 starts). Another learned potential relaxed the lowest again. DFT relaxed 3 of the proposed structures.", "reaction": "SiH3N(CH3)2(g) → SiH3N(CH3)2*", "its_energy_eV": {"covered": {"rev-vdW-DF2": -1.48, "r²SCAN+rVV10": -1.56, "optB88-vdW": -1.6, "RPBE": -0.18, "range": "1.42 eV, 118% of their mean size (0.12 eV without RPBE)", "signs": "agree"}, "clean": {"rev-vdW-DF2": -1.28, "r²SCAN+rVV10": -1.38, "optB88-vdW": -1.3, "RPBE": -0.22}}, "rise_from_the_clean_face_eV": {"rev-vdW-DF2": -0.2, "r²SCAN+rVV10": -0.18, "optB88-vdW": -0.3, "RPBE": 0.05, "range": "0.35 eV, 192% of their mean size (0.12 eV without RPBE)", "signs": "differ, but only by RPBE's"}, "in_rev-vdW-DF2": {"bonded": "N to 1 Si", "bonded_on_the_clean_face": "N to 1 Si", "bonds_to_the_slab_Å": {"N5–Si(s)": [2.01]}, "own_bonds_Å": {"C1–N5": 1.51, "N5–C6": 1.51, "N5–Si10": 1.84, "Si10–H11": 1.48, "Si10–H12": 1.48, "Si10–H13": 1.49}, "bader_charge_e": 0.09, "bader_charges_e": {"C1": 0.26, "N5": -1.5, "C6": 0.23, "Si10": 2.72}, "work_function_eV": {"the_layer_alone": 5.82, "with_it": 4.63}, "wavenumbers_cm-1": "70 88 104 152 202 239 265 286 311 323 352 433 602 647 691 847 880 905 936 978 1086 1092 1163 1202 1389 1412 1429 1442 1457 1469 2175 2211 2253 2944 2948 3023 3030 3048 3071", "to_the_nearest_spectators_Å": ["H8–O(l) 2.27", "H9–O(l) 2.45", "H3–O(l) 2.75"], "structure_Å": "C1 0.00 0.00 2.46; H2 -1.00 -0.20 2.06; H3 0.63 -0.88 2.33; H4 -0.07 0.21 3.54; N5 0.61 1.18 1.76; C6 2.08 1.25 2.10; H7 2.21 1.21 3.19; H8 2.59 0.39 1.64; H9 2.50 2.19 1.71; Si10 -0.19 2.67 2.51; H11 0.18 3.85 1.70; H12 -1.64 2.36 2.61; H13 0.43 2.74 3.85; Si(s) 0.45 1.03 -0.24; O(l) 2.67 -1.66 0.69; O(l) 3.70 2.65 -0.38; O(l) 0.41 -3.24 0.92"}, "notes_on_the_results": {"doubts": ["SiH3N(CH3)2*, with the layer, moves an atom of the slab by about 1.47 Å, so it doesn't simply lie on the face as that was cut."]}, "run_times": ["a search for a fragment's layers with the learned potential PET-MAD (105 atoms): 2,355 s on 16 vCPUs (AMD EPYC).", "anneals by molecular dynamics, and relaxations with a learned potential, and not DFT (99 atoms): 109 s on one shared H100.", "relaxations with a learned potential, and not DFT, 2 runs (99 to 112 atoms): 1 s each on one shared H100.", "rev-vdW-DF2 relaxation of a slab in our DFT code, 8 runs (99 to 112 atoms): 56 to 675 s each on 16 vCPUs (AMD EPYC, Intel Xeon).", "rev-vdW-DF2 single point on a slab in our DFT code, with a search for lower electronic states, 4 runs (99 to 112 atoms): 34 to 580 s each on 16 vCPUs (AMD EPYC, Intel Xeon).", "a search for a fragment's poses with the learned potential PET-MAD (97 atoms): 1,043 s on 16 vCPUs (AMD EPYC).", "a search for a fragment's poses among spectators with the learned potential PET-MAD (112 atoms): 895 s on 16 vCPUs (AMD EPYC).", "r²SCAN+rVV10 single point on a slab in our DFT code, with a search for lower electronic states, 2 runs (99 to 112 atoms): 173 to 184 s each on 16 vCPUs (AMD EPYC).", "optB88-vdW single point on a slab in our DFT code, with a search for lower electronic states, 2 runs (99 to 112 atoms): 73 to 122 s each on 16 vCPUs (AMD EPYC, Intel Xeon).", "RPBE single point on a slab in our DFT code, with a search for lower electronic states, 2 runs (99 to 112 atoms): 44 to 50 s each on 16 vCPUs (AMD EPYC).", "rev-vdW-DF2 force constants of an adsorbate by finite differences in our DFT code, 3 runs (112 atoms): 707 to 1,113 s each on 16 vCPUs (Intel Xeon)."]}